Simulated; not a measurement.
{"property": "migration barrier of a dopant or an impurity", "host": "ZnO", "host_structure": "wurtzite", "guest": "Ge", "defect": "interstitial Ge", "charge": 4, "unpaired_electrons": 0, "choice_of_charge": "A rough first look in r²SCAN tried the charges +4, +2 and 0, and set aside 0, for which it had no lowest form that held its carriers. This one was taken as the lowest of the rest over part of the gap. It needn't be the stable one at a given Fermi level.", "definition": "The highest point of the lowest path that was found on which the guest can travel without end in at least one direction, counted from the defect's lowest form (a form is a relaxed local minimum), at a fixed charge and spin. As for diffusion in equilibrium, the path needn't pass through that form, though a guest that starts there has to get out of it first. The guest may take a host atom's site while that atom stays beside it (within 3.3 Å for the lowest form, unless the path has a lower one, and about 4.7 Å on the way, or 0.3 Å more in the larger cell). It leaves out the energy to form the defect, and any trapping at others.", "method": "Plane-wave PAW DFT in our DFT code, on the host's r²SCAN lattice, with the supercell fixed and all atoms free. Forms were relaxed from many starts and joined by climbing-image elastic bands, in r²SCAN at 420 eV, in 96 sites with one mean-value k-point. The search then went on from its low forms and hops in 300 sites with one mean-value k-point. In all it took 141 relaxations and 114 bands in r²SCAN. r²SCAN's barrier is from single points on the deciding structures, at 520 eV with 2×2×2 k-points. HSE06's adds to each of those the change from r²SCAN to HSE06 in the 96-site cell, where both relaxed the forms and the bands. HSE06 had no search of its own. The barrier has no spin polarisation. Single points at 420 eV, with the searches' k-points, then tested the lowest form and the highest saddle against r²SCAN's triplet and, if that lay under 2.5 eV above, against a start with opposite spins. Warnings about magnetism can come from those. A charged cell has a uniform background, and no correction, which would nearly cancel in a barrier. There is no zero-point, thermal, spin–orbit or added dispersion term.", "known_errors": "Against measured barriers of interstitials, r²SCAN missed 13 in covalent semiconductors, mostly silicon, by 0.11 eV on average (at worst 0.75 too low); 5 of H, Li and He in TiO₂, SnO₂ and In₂O₃ by 0.42 eV on average (at worst 1.15 too low); and 10 loosely measured ones, most in nitrides, by 0.43 eV on average (at worst 1.15 too low). HSE06 did about as well. None was of a halogen or in HfO₂, ZrO₂ or Al₂O₃, and a measured barrier can include trapping or be along a harder direction. The search can miss a lower form or path. A second one, with other random starts and twice the effort, moved 3 of 97 barriers by over 0.1 eV. VASP, on the same structures, came within 0.02 eV of 18 r²SCAN barriers of closed-shell defects in hosts with a gap, on average, and 0.11 at worst.", "doubts": ["Some of these results are doubtful; see the notes after them."], "migration_barrier_eV": {"r2SCAN": 1.57, "HSE06": 1.65}, "r2SCAN_barrier_is_for_travel": "within the (0 0 1) plane", "directions": {"about": "These are r²SCAN's as relaxed, and those by extent count from form A. Directions and planes are in the conventional cell, and stand for their equivalents, which together may span more dimensions than one path does. All but the lowest had a lighter search, and so are upper bounds.", "r2SCAN_barriers_by_extent_of_travel_eV": {"within the (0 0 1) plane": 1.57, "in all three dimensions": 1.68}, "if_it_never_rests_on_a_host_site": {"r2SCAN_barrier_eV": 0.97, "from_a_form_whose_r2SCAN_energy_is_eV": 0.71, "which_is": "Ge 1.0 Å from a site of Zn, with a displaced Zn atom 2.7 Å from it. Nearest to the guest are 4 O at 1.76 to 1.80 Å."}}, "path": {"about": "Structures and energies here are r²SCAN's as relaxed, before the final single points, and energies count from form A. A letter stands for all of a form's copies by symmetry, and a hop may be taken either way. Up to five of the lowest forms are listed, with those on the path. Other atoms than those named may lie well off their sites.", "forms": {"A": {"r2SCAN_energy_eV": 0.0, "is": "Ge on a site of Zn, with a displaced Zn atom 2.7 Å from it. Nearest to the guest are 4 O at 1.76 to 1.79 Å."}, "B": {"r2SCAN_energy_eV": 0.01, "is": "Ge on a site of Zn, with a displaced Zn atom 2.8 Å from it. Nearest to the guest are 4 O at 1.76 to 1.80 Å."}, "C": {"r2SCAN_energy_eV": 0.05, "is": "Ge on a site of Zn, with a displaced Zn atom 3.0 Å from it. Nearest to the guest are 4 O at 1.77 to 1.80 Å."}, "D": {"r2SCAN_energy_eV": 0.71, "is": "Ge 1.0 Å from a site of Zn, with a displaced Zn atom 2.7 Å from it. Nearest to the guest are 4 O at 1.76 to 1.80 Å."}, "E": {"r2SCAN_energy_eV": 1.23, "is": "Ge between the sites. Nearest to the guest are 4 O at 1.77 to 1.80 Å."}, "F": {"r2SCAN_energy_eV": 1.26, "is": "Ge between the sites. Nearest to the guest are 5 O at 1.77 to 1.91 Å."}, "G": {"r2SCAN_energy_eV": 1.44, "is": "Ge between the sites, with a displaced Zn atom 2.9 Å from it. Nearest to the guest are 4 O at 1.76 to 1.84 Å."}}, "hops": [{"hop": 1, "between": ["A", "G"], "largest_moves": "Ge by 1.1 Å", "r2SCAN_energies_along_it_eV": [0.0, 0.01, 0.41, 1.2, 1.57, 1.48, 1.44], "is_the_highest": true}, {"hop": 2, "between": ["F", "G"], "largest_moves": "Zn by 1.3 Å and Ge by 0.7 Å", "r2SCAN_energies_along_it_eV": [1.26, 1.38, 1.46, 1.51, 1.44]}, {"hop": 3, "between": ["E", "F"], "largest_moves": "Zn by 0.7 Å, O by 0.6 Å and Ge by 0.6 Å", "r2SCAN_energies_along_it_eV": [1.23, 1.3, 1.42, 1.33, 1.26]}], "a_sequence_of_hops_that_repeats": [1, 2, 3, 3, 2, 1], "at_the_highest_saddle": "Nearest to the guest are 3 O at 1.77 to 1.78 Å and 1 O at 1.99 Å."}, "r2SCAN_as_relaxed_by_sites_in_the_supercell_eV": {"96": 1.65, "300": 1.57, "96, for the larger cell's form and saddle": 1.61}, "structures": {"about": "The cells are the host's r²SCAN ones. The atoms are those within 4.5 Å of the guest, in Å from it, as r²SCAN relaxed them. The saddle needn't lie beside the lowest form.", "space_group": "P6_3mc (186)", "conventional_cell_ang": [[3.235, 0.0, 0.0], [-1.618, 2.802, 0.0], [0.0, 0.0, 5.211]], "supercell_ang": [[0.0, 0.0, -15.634], [8.088, -14.008, 0.0], [-8.088, -14.008, 0.0]], "lowest_form": ["Ge 0.00 0.00 0.00", "O -0.02 0.01 1.76", "O 1.41 -0.82 -0.70", "O -0.12 1.66 -0.65", "O -1.50 -0.72 -0.65", "Zn -1.59 0.91 -2.02", "Zn 1.67 -0.97 2.52", "Zn -0.04 1.98 2.54", "Zn -1.74 -0.96 2.54", "Zn 3.26 0.08 -0.15", "Zn 1.56 -2.86 -0.15", "Zn 1.59 2.86 -0.19", "Zn -1.68 -2.81 -0.19", "Zn 1.50 -0.87 -2.81", "O -0.18 0.10 -3.34", "Zn -1.74 2.94 -0.05", "Zn -3.42 0.04 -0.04", "O 3.17 0.04 1.79", "O 1.55 -2.76 1.79", "O 1.54 2.81 1.77", "O -1.67 -2.74 1.77", "O -3.15 1.82 -0.94", "O 3.15 1.89 -0.84", "O -1.68 2.81 1.86", "O -3.28 0.04 1.86", "O -0.07 -3.68 -0.84", "Zn 0.09 2.04 -3.64", "Zn -1.72 -1.10 -3.64", "Zn 3.19 1.92 2.43", "Zn -0.07 -3.73 2.43"], "highest_saddle": ["Ge 0.00 0.00 0.00", "O -0.76 -0.14 1.59", "O 0.90 -1.06 -1.10", "O -0.45 1.55 -0.75", "O 1.70 0.18 1.02", "O -1.99 -0.83 -1.06", "Zn 0.98 -1.16 2.33", "Zn 2.78 -0.05 -0.60", "Zn -1.81 1.00 -2.06", "Zn -0.63 1.87 2.29", "Zn 1.14 2.83 -0.43", "Zn 1.02 -3.02 -0.45", "O 0.90 2.81 1.53", "O 2.65 1.81 -1.15", "O 0.99 -2.90 1.52", "Zn 0.96 -1.03 -3.14", "Zn -2.38 -1.13 2.25", "Zn -2.17 -2.84 -0.48", "O -0.69 -0.04 -3.63", "Zn -2.34 2.88 -0.21", "Zn 2.49 1.82 2.09", "Zn -3.81 -0.17 -0.37", "O -2.27 2.71 1.66", "O -2.23 -2.90 1.49", "O -0.61 -3.84 -1.10", "Zn -2.27 -1.24 -3.12", "O -3.63 1.70 -1.15", "O -3.88 -0.10 1.56", "Zn -0.39 1.88 -3.99", "O 0.99 -1.05 4.21", "O 2.60 -0.11 -3.65", "Zn -0.64 -3.89 2.15"]}, "notes_on_the_results": {"doubts": ["In r²SCAN a form with the displaced host atom further from the guest, or the host further rearranged, lies up to 0.5 eV below the lowest compact form. It isn't the zero here, so the barrier may be too low by that much, or the defect may break up before it travels."]}, "warnings_in_any_run_including_those_set_aside": {"cutoff_below_recommended": "The cutoff of 420 eV is below the recommended 500 eV.", "neb_end_point": "The first end point has a residual force of 0.295 eV/Å, so the barrier from this end point is underestimated.", "barrier_in_doubt": "The path is highest at an end point, so it has no barrier, to the accuracy of force_tolerance.", "lost_moment": "An atom or the cell lost its initial magnetic moment."}, "run_times": ["a first look at one charge, with several r²SCAN relaxations side by side, in our DFT code (97 atoms): 287 s on 16 vCPUs (AMD EPYC).", "a stretch of the search, which is many r²SCAN relaxations and elastic bands, in our DFT code, 8 runs (97 to 301 atoms): 1,652 to 6,663 s each on 16 vCPUs (AMD EPYC).", "r²SCAN single point, in our DFT code, 2 runs (97 atoms): 16 to 21 s each on 16 vCPUs (AMD EPYC).", "r²SCAN single point, at the higher cutoff and on the finer mesh, in our DFT code, 6 runs (301 atoms): 405 to 556 s each on 16 vCPUs (AMD EPYC).", "relaxations in r²SCAN and then in HSE06, in our DFT code, 2 runs (97 atoms): 89 to 115 s each on 16 vCPUs (AMD EPYC).", "elastic bands in r²SCAN and then in HSE06, with their ends' relaxations, in our DFT code, 4 runs (97 atoms): 424 to 510 s each on 16 vCPUs (AMD EPYC).", "HSE06 single point, in our DFT code (97 atoms): 177 s on 16 vCPUs (Intel Xeon).", "r²SCAN single points that test a closed shell against spin-polarised states, in our DFT code (301 atoms): 852 s on 16 vCPUs (AMD EPYC).", "r²SCAN and HSE06 single points that test a closed shell against spin-polarised states, in our DFT code, 2 runs (97 atoms): 413 to 430 s each on 16 vCPUs (AMD EPYC)."]}